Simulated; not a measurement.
{"formula": "BPO4", "space_group": "I-4", "property": "point defect", "of": {"defect": "interstitial Cu"}, "method": {"name": "r²SCAN supercell at one k-point, searched from several starting structures in PBEsol, corrected for its size, and set against HSE06's band edges", "program": "VASP 6.6.1, with our DFT code for the band edges and the permittivity, and pydefect 0.10.1 for the correction", "known_error": "Twenty-nine levels of Ti to Cu, nearly all in tetrahedral semiconductors, were 0.2 eV from measured ones on average, but both in gaps of over 3.5 eV were 0.8 too high; formation energies were 0.5 eV off for Schottky and Frenkel pairs, nearly all in halides, and a like calculation of neutral oxygen vacancies was 0.8 eV off."}, "notes": ["Charges from +3 to −3 were calculated, in a supercell of 78 atoms whose images lie 9.7 Å apart. There, at one mean-value k-point, away from Γ, VASP relaxed 23 defect structures with PBEsol, and then, with r²SCAN, the best at each charge that the defect held. A relaxation stops, often at its first step in the second functional, once it is predicted to gain under 4 meV more in the first or 8 meV in the second, and that gain is counted. One that runs out of steps may have up to 50 meV left. The size correction (after Kumagai and Oba) uses a static permittivity of 4.6 to 5.1 by axis.", "A charge more negative than −1 would be unusual for this defect, and isn't counted. Its last electrons may be trapped on the host's atoms beside it. Whether a charge more negative than −1 is stable isn't known, since that turns on an energy that this method can't give.", "The remaining notes are on the crystal's structure and ground state.", "The gap in r²SCAN is typically 20 to 30% too narrow, by our tests."], "caution": "Some of these results are doubtful; see the notes after them.", "structure": {"cell": {"a": 4.351, "c": 6.66}, "sites": [["B", "2a", 0, 0, 0], ["P", "2c", 0, 0.5, 0.25], ["O", "8g", 0.1387, 0.2414, 0.1231]], "relaxed_in": "r²SCAN", "starting_structure": "a measured one from the Crystallography Open Database"}, "values": {"host_band_gap_eV": 9.52, "stable_charges": [2, 1, -1], "further_charges_may_be_stable": true, "transition_levels": [{"charges": "+2/+1", "above_valence_band_eV": 2.06, "below_conduction_band_eV": 7.45}, {"charges": "+1/-1", "above_valence_band_eV": 6.48, "below_conduction_band_eV": 3.03}], "formation_energy_with_fermi_level_at_valence_band_top_eV": {"+2": -4.19, "+1": -2.13, "0": 5.14, "-1": 10.84}, "formation_energy_with_fermi_level_in_mid_gap_eV": 2.63, "growth_for_these_energies": {"favours_the_defect": "most", "chemical_potentials_from_elements_at_0_K_eV": {"Cu": 0.0}, "in_equilibrium_with": ["elemental Cu"]}, "unpaired_electrons": {"+2": 1, "+1": 0, "-1": 0}, "capture_of_a_carrier": {"charge_before": 2, "captures": "electron", "zero_phonon_line_eV": 7.45, "relaxation_energy_eV": 0.97, "mean_phonon_energy_meV": 100, "huang_rhys_factor": null, "classical_barrier_to_nonradiative_capture_eV": null, "emission_peak_if_radiative_eV": 6.48, "emission_width_at_300_K_eV": 0.75}}, "ground_state": {"method": "r²SCAN", "program": "our DFT code", "energy_above_hull_meV_per_atom": 0, "magnetic_order": "none"}, "notes_on_the_results": {"notes": ["Aligned by the mean electrostatic potential, HSE06's valence-band top lies 0.91 eV below r²SCAN's, and its conduction-band bottom 0.36 eV above r²SCAN's, whose gap is 8.25 eV with the supercell's settings. Unless it is said below, a deep level stays put while those edges move, so its depth changes by that edge's shift.", "The level (+1/−1) takes more than one electron at once (negative U), and there the charge 0 lies 0.78 eV higher.", "At a charge of +1, it has 4 O at 2.08 Å. At a charge of +2, with one unpaired electron and 72% of the atoms' spin on one Cu, it has 4 O at 1.98 Å. At a charge of −1, it has 3 O at 1.97 to 2.20 Å and 1 P at 2.16 Å, and one O atom has moved 1.4 Å off its site. At a charge of −3, it has 2 O at 2.06 to 2.46 Å and 2 P at 2.23 to 2.30 Å, and 3 O atoms have moved 0.7 to 0.9 Å off their sites.", "At a charge of +2 the defect can capture an electron from the conduction-band bottom, which frees 7.45 eV. The atoms then move, and give 0.97 eV to phonons, so the emission peaks at 6.48 eV. Of that relaxation, 0.37 eV is the correction for the cell's size, mostly for the ions' polarisation beyond it. The motion and its forces are only those within the cell. By the forces that set off that motion, the phonons' mean energy is 100 meV. That makes the band 0.74 eV wide at half its height in the cold, and 0.75 eV at 300 K. The classical barrier to capture and the Huang–Rhys factor are too sensitive to the small forces that were left on the initial structure to be given. Any error in HSE06's gap passes into these energies. Stiff modes rule the phonons' mean energy, so a Huang–Rhys factor made from it would be a lower bound. This isn't the light of a transition within Cu's own d or f shells, which wasn't calculated. The electron is taken from its band's edge, though by this method it first traps itself in this crystal, by 1.91 eV, which would lower the zero-phonon line by as much. In our tests in GaN, this method's emission peaks were 0.15 to 0.9 eV too low.", "At a charge of +1 at least one starting structure didn't settle, or rearranged the whole cell, and is left out. Where Cu has a partly filled d or f shell, its levels are less sure, since r²SCAN misplaces such a shell. At charges of −1, −2 and −3, besides the usual starting structures, three of the structures began with this Cu in the void that it takes at a charge of +1, and two in other voids that were used for the positive charges. In r²SCAN the best structure at −1 came from such a starting structure. Each new best structure was then relaxed at the charges beside its own too, and gave nothing clearly lower there. At −1, r²SCAN relaxed more than one structure, and the first was kept unless another lay over 0.05 eV lower, both with and without the size correction.", "These numbers aren't settled, and are only for information. With the Fermi level at the valence-band top, the formation energy came out at −3.18 eV at a charge of +3, 20.18 eV at −2 and 28.25 eV at −3. Counted from the valence-band top, the runs put the level (−1/−3) at 8.70 eV.", "With the Fermi level less than 2.13 eV above the valence-band top its energy is below zero, so it would form until it had pushed the Fermi level back.", "The size correction reaches 2.0 eV, so the energy at a charge of +2 is less sure. Each charge's spin was chosen at a k-point that splits degenerate levels, and in PBEsol unless another came close there, so a higher one may be the true one. Only its likeliest places were calculated, so a lower one may have been missed. Only the nearest neighbours are listed, so longer bonds may be left out. HSE06 often makes so wide a gap too narrow, by a few tenths of an eV or, in the widest, by over 2 eV, so levels may lie further from one edge or both than is given, and one just inside the true gap may be missed. The edges' error also passes into the formation energies of charged states, and of those with a shallow or localised carrier."]}, "run_times": {"this_property": ["Our DFT code, r²SCAN single point (6 atoms, 144 k-points): 3 s on 4 vCPUs (AMD EPYC).", "Our DFT code, HSE06 single point with band energies (6 atoms, 75 k-points, bands at 4 k-points): 16 s on 16 vCPUs (AMD EPYC).", "Our DFT code, r²SCAN single point with band energies (6 atoms, 7×7×7 k-mesh, bands at 4 k-points): 8 s on 4 vCPUs (AMD EPYC).", "Our DFT code, r²SCAN DFPT Γ-point phonons, permittivity and Born charges with their ground state (6 atoms, 144 k-points, further k-points of its own for the field's response): 12 s on 4 vCPUs (AMD EPYC).", "pydefect, finite-size charge corrections, 28 runs: 1 to 4 s each on 4 vCPUs, summing to 66 s.", "Its runs, timed or not, include those on the perfect crystal, and any on an element, but not those behind its hull of competing phases."]}}